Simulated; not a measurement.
{"material": "amorphous SiO₂/largely crystalline HfO₂ with an oxide layer of 50% Be and 50% Nb, at 10.9×10¹⁴ cations/cm²", "family": "thinner and thicker dipole layers between amorphous silica and largely crystalline hafnia", "design": {"dopant": "Nb", "codopant": "Be", "share": 50, "cations": 12}, "added_cations_1e14_per_cm2": {"Be": 5.44, "Nb": 5.44}, "method": "Learned potentials made this structure. NEP89 quenched the two films, and PET-MAD relaxed them, and then, with every mass set to 25 u, melted the middle of the stack at 5000 K, held it at 3200 K for 4.5 ps, cooled it to 1400 K in 9 ps and then to 100 K, and relaxed it. r²SCAN at 500 eV (PAW, Γ point, dipole correction) then relaxed it for up to 12 steps, towards 0.12 eV/Å. Atoms tagged 0 stayed where the potentials put them, and those tagged 2 moved as one body. The undoped stacks' and crystalline oxides' values were calculated beforehand in the DFT code, with the same PAW files. A threshold shift is the vacuum step of a blank, which is the same stack with a layer of HfO₂, less this stack's. The blank's layer has as many cations as this one. What HSE06 adds to the blank is taken from a blank with eight. No cell was tested for whether bonds still join the silica to the hafnia.", "check_against_measurements": "At this dose the method failed its check. With La, Al and Y, mean shifts from the blank were 0.37 V off, where predicting no shift gives 0.29, though the three came out in the measured order. From the stack with no layer, which wasn't the check's zero, they were 0.20 V off. The measured values were interpolated or scaled from other doses, and the other elements and quantities are unchecked at this one. No measured shift was compared for Be. No measured shift was compared for Nb.", "limits": "There is no silicon channel, gate metal or fixed charge, and the layer was put at the interface by hand. The potentials have no explicit long-range electrostatics. PET-MAD's energies favour large dipoles more than r²SCAN's do, so it probably exaggerates differences between layers. The slab's free faces can set its gap. The melt's height is fixed by an assumed volume for each oxide, which the added thickness mostly repeats.", "note": "This is one small glass. Its step scatters from glass to glass by 0.6 to 1.2 V, depending on the layer, so only the mean of many is a prediction. A state's shares are as the DFT code divides it among the atoms, and another division would give other shares.", "zero_of_the_shifts": "The blank only adds HfO₂ to HfO₂, which should shift nothing, yet its vacuum step lies 0.41 ± 0.05 V from that of the stack with no layer, for an unknown cause. So the zero of these shifts is unsure by about that much, and those from the blank were mostly more negative than the measured ones. This layer's mean shift is negative from the blank and positive from the stack with no layer, so the calculation doesn't show which way it moves a threshold.", "threshold_shift_of_all_cells_V": {"mean": -0.128, "standard_error": 0.07, "cells": 126, "mean_from_the_stack_with_no_layer": 0.292}, "r2SCAN": {"vacuum_step_hafnia_less_silica_eV": -2.002, "slab_gap_eV": 3.458, "highest_filled_state_shares": {"Si": 0.02, "O": 0.94, "Hf": 0.01, "Be": 0.03, "Nb": 0.0}, "lowest_empty_state_shares": {"Si": 0.01, "O": 0.3, "Hf": 0.02, "Be": 0.0, "Nb": 0.67}, "threshold_shift_V": -0.248, "largest_force_left_eV_per_angstrom": 0.081, "dopants": {"Be": {"effective_coordination_number": 3.02, "oxygen_bond_angstrom": 1.565, "share_of_its_oxygens_on_Si": 0.56, "share_of_its_oxygens_on_Hf": 0.25}, "Nb": {"effective_coordination_number": 4.46, "oxygen_bond_angstrom": 1.907, "share_of_its_oxygens_on_Si": 0.27, "share_of_its_oxygens_on_Hf": 0.46}}, "Si_O_Si_bridges": 39, "oxygens_on_one_Si": 19, "O_O_bonds": 0}, "structure_from_the_learned_potentials": {"cell_angstrom": [10.5, 10.5, 30.0], "elements": "Si O O O O Si Si O O O Si O Si O O Si Si O Si Si O O O O O O O Si O O Si O O O O O O O Si O Si Si O O Si O Si O O O O Si O O O O Si O O O Si O O Si O O Si O O Si Si Si O Hf Hf O O O O O O O O Hf O Hf O O O O O Hf O Hf O Hf O O O O O Hf Hf O O Hf Hf O O O O O Hf Hf O O O O Hf Hf O O O O Hf Hf O O O O Hf Hf O O Hf Hf O Hf Hf O O O Hf O Be O O Be Be O Nb O O O Be O Be O O O O O O Nb O O Nb O O Nb O O O Be Nb O Nb", "tags": "000001011011011100101010101100101100001101100101011011011110000110100100221222121111112221212121122121112212111222111122122112111222222112212211111111111111111111111111111111111", "positions_angstrom": [[2.89, 8.423, 5.895], [7.888, 6.806, 6.243], [8.286, 2.009, 7.221], [9.665, 8.575, 5.747], [4.387, 8.602, 5.319], [8.895, 2.362, 19.7], [6.776, 9.222, 8.776], [4.343, 4.962, 12.651], [0.595, 0.635, 14.893], [8.072, 8.752, 7.912], [1.308, 8.954, 11.281], [0.043, 4.426, 10.037], [1.938, 3.24, 6.962], [6.566, 1.952, 10.428], [7.586, 2.573, 12.72], [9.127, 5.175, 9.969], [1.843, 8.073, 8.436], [3.144, 2.26, 6.482], [8.483, 6.648, 16.06], [1.388, 6.0, 6.437], [4.553, 3.529, 10.234], [4.971, 0.527, 5.73], [0.64, 7.69, 12.005], [1.742, 9.541, 5.538], [8.123, 4.038, 10.572], [8.966, 5.626, 8.431], [5.808, 10.31, 15.405], [7.877, 2.562, 11.155], [0.643, 9.047, 7.895], [0.4, 2.81, 6.658], [0.004, 1.134, 10.314], [2.182, 4.626, 6.199], [5.073, 8.609, 11.422], [9.213, 7.058, 17.439], [7.006, 9.18, 5.484], [5.868, 2.868, 6.174], [1.496, 6.551, 7.968], [10.315, 5.756, 6.139], [5.534, 7.233, 10.667], [6.904, 10.011, 10.19], [8.16, 8.385, 6.318], [7.314, 3.427, 14.07], [8.81, 7.17, 13.263], [10.125, 0.452, 6.267], [8.85, 5.644, 6.808], [1.209, 2.154, 10.711], [0.329, 9.528, 6.357], [2.106, 8.357, 9.991], [4.987, 1.571, 8.233], [9.124, 1.565, 10.988], [4.351, 6.179, 10.333], [9.874, 1.693, 7.239], [0.326, 10.12, 10.744], [7.311, 9.182, 12.8], [2.157, 7.042, 5.459], [8.978, 6.467, 10.839], [6.262, 9.699, 11.716], [2.356, 4.527, 11.006], [6.315, 7.7, 9.354], [5.635, 9.435, 7.649], [4.702, 1.822, 6.641], [6.578, 3.609, 8.535], [3.113, 8.473, 7.512], [3.928, 4.788, 11.071], [1.667, 8.953, 20.999], [1.97, 3.516, 8.547], [1.411, 3.639, 10.059], [10.328, 1.296, 8.724], [8.047, 4.34, 6.344], [5.588, 2.643, 9.366], [7.188, 3.207, 7.066], [5.518, 9.542, 6.036], [3.501, 2.136, 22.853], [0.0, 0.666, 24.246], [8.898, 7.441, 19.302], [6.996, 2.135, 22.857], [5.245, 4.623, 24.623], [5.251, 7.064, 24.674], [6.755, 6.296, 18.885], [5.252, 9.872, 24.619], [2.312, 7.344, 17.24], [7.291, 5.636, 16.366], [9.906, 1.301, 18.725], [3.308, 0.012, 20.606], [3.312, 4.312, 15.326], [10.407, 4.852, 20.659], [10.497, 4.664, 22.666], [10.495, 7.387, 22.861], [0.006, 9.915, 22.662], [5.255, 0.69, 20.688], [1.753, 9.87, 24.617], [5.027, 7.426, 19.434], [3.498, 4.664, 22.667], [3.669, 4.612, 20.453], [10.498, 2.138, 22.86], [6.838, 4.757, 20.416], [1.388, 0.99, 20.46], [3.499, 7.385, 22.863], [8.746, 4.623, 24.621], [8.589, 5.873, 20.586], [7.003, 7.383, 22.854], [1.771, 7.879, 19.127], [10.143, 1.453, 16.499], [3.505, 9.101, 19.215], [1.753, 1.811, 24.669], [3.501, 0.665, 24.244], [5.412, 2.129, 19.09], [8.744, 7.068, 24.681], [3.321, 1.061, 14.227], [5.524, 8.606, 20.932], [8.786, 3.403, 21.079], [3.505, 9.91, 22.662], [6.999, 5.917, 24.25], [8.747, 3.253, 23.148], [5.303, 3.328, 21.061], [3.17, 9.34, 15.583], [8.58, 3.24, 15.02], [0.407, 6.512, 19.733], [6.998, 0.668, 24.248], [8.748, 8.503, 23.145], [5.044, 4.199, 18.915], [1.746, 4.62, 24.622], [8.752, 9.876, 24.614], [7.476, 8.836, 18.836], [7.02, 9.707, 16.954], [1.748, 8.501, 23.145], [8.762, 8.797, 21.017], [10.484, 8.952, 18.972], [2.179, 9.668, 12.482], [5.246, 1.816, 24.676], [5.248, 3.255, 23.148], [5.252, 8.501, 23.147], [1.742, 7.062, 24.675], [6.999, 9.913, 22.665], [10.494, 5.916, 24.251], [6.943, 10.064, 20.423], [1.77, 3.828, 20.958], [1.749, 3.253, 23.146], [3.496, 5.915, 24.253], [8.495, 0.353, 16.465], [8.746, 1.816, 24.675], [7.0, 4.661, 22.666], [10.314, 10.179, 20.515], [2.444, 3.971, 18.382], [8.079, 6.699, 11.986], [0.865, 8.388, 14.592], [6.881, 4.909, 13.73], [6.288, 5.891, 17.417], [9.615, 4.198, 15.622], [5.967, 2.629, 14.646], [0.284, 6.895, 13.706], [1.644, 5.688, 13.721], [4.709, 2.452, 17.132], [6.478, 6.474, 11.8], [5.837, 5.479, 12.856], [8.546, 0.924, 20.603], [7.931, 8.291, 13.868], [1.57, 1.29, 17.456], [3.926, 6.742, 14.662], [7.876, 8.101, 15.459], [5.502, 0.467, 12.44], [3.197, 6.483, 19.721], [7.441, 2.962, 19.129], [5.171, 1.02, 14.205], [6.396, 0.473, 18.456], [5.265, 5.929, 20.898], [3.856, 4.089, 17.036], [5.345, 8.238, 17.332], [9.679, 5.811, 15.246], [1.46, 2.307, 18.924], [10.475, 3.342, 16.543], [3.376, 1.819, 19.487], [4.718, 5.854, 17.122], [3.216, 5.372, 14.082], [3.838, 7.65, 16.226], [10.251, 3.467, 19.253], [1.986, 10.092, 14.331]]}, "structure_after_r2SCAN": {"cell_angstrom": [10.5, 10.5, 30.0], "elements": "Si O O O O Si Si O O O Si O Si O O Si Si O Si Si O O O O O O O Si O O Si O O O O O O O Si O Si Si O O Si O Si O O O O Si O O O O Si O O O Si O O Si O O Si O O Si Si Si O Hf Hf O O O O O O O O Hf O Hf O O O O O Hf O Hf O Hf O O O O O Hf Hf O O Hf Hf O O O O O Hf Hf O O O O Hf Hf O O O O Hf Hf O O O O Hf Hf O O Hf Hf O Hf Hf O O O Hf O Be O O Be Be O Nb O O O Be O Be O O O O O O Nb O O Nb O O Nb O O O Be Nb O Nb", "tags": "000001011011011100101010101100101100001101100101011011011110000110100100221222121111112221212121122121112212111222111122122112111222222112212211111111111111111111111111111111111", "positions_angstrom": [[2.89, 8.423, 5.895], [7.888, 6.806, 6.243], [8.286, 2.009, 7.221], [9.665, 8.575, 5.747], [4.387, 8.602, 5.319], [8.67, 2.564, 19.409], [6.776, 9.222, 8.776], [4.36, 4.998, 12.584], [0.341, 0.77, 14.584], [8.072, 8.752, 7.912], [1.314, 8.99, 11.236], [0.005, 4.348, 10.012], [1.938, 3.24, 6.962], [6.528, 1.996, 10.487], [7.737, 2.511, 12.759], [9.119, 5.145, 9.96], [1.843, 8.073, 8.436], [3.144, 2.26, 6.482], [8.354, 6.702, 15.948], [1.388, 6.0, 6.437], [4.532, 3.551, 10.191], [4.971, 0.527, 5.73], [0.586, 7.749, 11.928], [1.742, 9.541, 5.538], [8.093, 4.039, 10.593], [8.966, 5.626, 8.431], [5.533, 10.328, 15.232], [7.888, 2.555, 11.164], [0.643, 9.047, 7.895], [0.4, 2.81, 6.658], [0.01, 1.144, 10.3], [2.182, 4.626, 6.199], [5.021, 8.633, 11.39], [9.077, 7.129, 17.321], [7.006, 9.18, 5.484], [5.868, 2.868, 6.174], [1.496, 6.551, 7.968], [10.315, 5.756, 6.139], [5.511, 7.261, 10.653], [6.837, 10.063, 10.16], [8.16, 8.385, 6.318], [7.365, 3.399, 14.053], [8.728, 7.273, 13.219], [10.125, 0.452, 6.267], [8.85, 5.644, 6.808], [1.225, 2.145, 10.719], [0.329, 9.528, 6.357], [2.143, 8.377, 9.982], [4.987, 1.571, 8.233], [9.113, 1.553, 10.944], [4.336, 6.211, 10.282], [9.874, 1.693, 7.239], [0.31, 10.126, 10.705], [7.221, 9.304, 12.774], [2.157, 7.042, 5.459], [9.016, 6.41, 10.88], [6.175, 9.763, 11.672], [2.343, 4.552, 10.976], [6.343, 7.71, 9.37], [5.635, 9.435, 7.649], [4.702, 1.822, 6.641], [6.578, 3.609, 8.535], [3.113, 8.473, 7.512], [3.917, 4.816, 11.012], [1.466, 9.215, 20.771], [1.97, 3.516, 8.547], [1.409, 3.627, 10.051], [10.328, 1.296, 8.724], [8.047, 4.34, 6.344], [5.584, 2.649, 9.361], [7.188, 3.207, 7.066], [5.518, 9.542, 6.036], [3.301, 2.399, 22.627], [-0.2, 0.929, 24.02], [8.735, 7.64, 19.144], [6.796, 2.399, 22.631], [5.046, 4.886, 24.397], [5.052, 7.328, 24.448], [6.552, 6.449, 18.673], [5.052, 10.136, 24.393], [2.139, 7.445, 17.037], [7.171, 5.671, 16.232], [9.529, 1.548, 18.263], [3.05, 0.273, 20.316], [3.214, 4.424, 15.067], [10.233, 5.03, 20.435], [10.298, 4.927, 22.44], [10.295, 7.65, 22.634], [-0.194, 10.178, 22.436], [5.022, 0.894, 20.428], [1.553, 10.133, 24.391], [4.866, 7.621, 19.25], [3.298, 4.928, 22.441], [3.472, 4.835, 20.237], [10.299, 2.402, 22.634], [6.67, 4.939, 20.203], [1.093, 1.249, 20.049], [3.299, 7.648, 22.637], [8.547, 4.886, 24.395], [8.41, 6.079, 20.387], [6.803, 7.646, 22.628], [1.591, 8.069, 18.89], [9.781, 1.619, 16.112], [3.301, 9.307, 18.998], [1.553, 2.075, 24.443], [3.302, 0.929, 24.018], [5.18, 2.308, 18.839], [8.545, 7.331, 24.454], [3.165, 1.227, 14.122], [5.359, 8.826, 20.719], [8.536, 3.624, 20.84], [3.305, 10.173, 22.436], [6.799, 6.18, 24.024], [8.547, 3.516, 22.922], [5.094, 3.543, 20.831], [2.96, 9.528, 15.526], [8.642, 3.236, 15.08], [0.247, 6.718, 19.574], [6.798, 0.931, 24.022], [8.548, 8.766, 22.919], [4.787, 4.372, 18.672], [1.546, 4.883, 24.396], [8.553, 10.139, 24.387], [7.267, 8.987, 18.645], [6.8, 9.814, 16.774], [1.548, 8.764, 22.919], [8.555, 9.034, 20.807], [10.293, 9.141, 18.759], [2.172, 9.71, 12.438], [5.047, 2.08, 24.45], [5.048, 3.518, 22.922], [5.052, 8.764, 22.92], [1.543, 7.325, 24.449], [6.799, 10.176, 22.439], [10.294, 6.179, 24.025], [6.748, 10.286, 20.194], [1.59, 4.112, 20.763], [1.55, 3.517, 22.92], [3.296, 6.178, 24.027], [8.226, 0.414, 16.079], [8.547, 2.079, 24.449], [6.8, 4.924, 22.44], [10.149, 10.378, 20.308], [2.223, 4.134, 18.027], [8.053, 6.705, 11.955], [0.758, 8.499, 14.491], [6.972, 4.867, 13.614], [6.113, 6.001, 17.225], [9.681, 4.326, 15.667], [6.009, 2.643, 14.602], [0.196, 6.994, 13.618], [1.535, 5.768, 13.593], [4.552, 2.599, 16.869], [6.464, 6.509, 11.781], [5.87, 5.456, 12.8], [8.401, 1.142, 20.336], [7.843, 8.394, 13.807], [1.258, 1.244, 17.083], [3.762, 6.939, 14.442], [7.724, 8.154, 15.376], [5.371, 0.533, 12.364], [3.019, 6.688, 19.492], [7.203, 3.187, 18.893], [5.015, 1.137, 14.1], [6.252, 0.663, 18.236], [5.082, 6.127, 20.681], [3.707, 4.246, 16.792], [5.141, 8.386, 17.165], [9.592, 5.859, 15.184], [1.157, 2.486, 18.361], [10.554, 3.451, 16.573], [3.133, 1.967, 19.108], [4.576, 6.005, 16.836], [3.121, 5.517, 13.903], [3.658, 7.803, 16.03], [10.044, 3.597, 19.084], [1.827, 10.254, 14.224]]}, "run_times": ["melt and quench of 2 cells with the learned potential PET-MAD, 64 runs (177 atoms): 2,100 to 5,420 s each on 4 vCPUs (AMD EPYC, Intel Xeon).", "r²SCAN relaxation, 127 runs (177 atoms): 115 to 738 s each on 16 vCPUs (AMD EPYC, Intel Xeon).", "HSE06 single point, 4 runs (177 atoms): 435 to 541 s each on 16 vCPUs (AMD EPYC)."]}